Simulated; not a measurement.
{"formula": "Cd2OS", "space_group": "P3m1", "property": "orbital make-up of the electronic states", "method": {"name": "r²SCAN, with Löwdin's projections of the states", "program": "our DFT code", "known_error": "In our tests on 61 crystals, our DFT code and VASP agreed within 0.05 eV on a centre and 1 point on a share nine times in ten, but another choice of orbitals often changes a share by 10 to 60% of itself, and typically moves a centre by 0.1 eV, or by 0.3 for an early metal's d and 0.7 for a metal's p."}, "notes": ["Our DFT code projects the states on free atoms' orbitals, made orthogonal by Löwdin's method, and our own script averages over energy, so counts and shares are approximate.", "A shell's centre is the mean energy of the middle 80% of its filled states, over all its element's atoms, and its marks are the means around their 10% and 90% points. Its count includes its share of the bonds, so a formally empty shell has one too.", "What a shell has below the lowest energy that is counted, as in the 2s bands of N, O and F, is left out, so its count can be short.", "In our tests against measurement (in arXiv:1505.05245 and arXiv:2007.11150), r²SCAN put the d states of Zn and Cd 1.6 to 3.2 eV too high.", "Energies are from the Fermi level, and states are counted down to −12 eV, or −17 for Cd 4d. A shell may have gaps between its marks, so its centre is a mean and needn't be a level. Weight in a distant band can pull a mark far out, and the centre too.", "Densities of states are of both spins, and are converged to about 5%, except beside narrow peaks and in dips. Those at the Fermi level are averaged over about 0.1 eV, so beside a steep edge they take in its tail.", "The rest of the states lies in shells that aren't named, such as most elements' outer s, or in no orbital, as between the atoms. Most metals' empty p shells aren't projected on, so their neighbours' counts and shares take in part of that weight."], "caution": "Some of these results are doubtful; see the notes after them.", "structure": {"cell": {"a": 3.86, "c": 6.351}, "sites": [["Cd", "1a", 0, 0, 0], ["Cd", "1b", "1/3", "2/3", 0.4311], ["O", "1a", 0, 0, 0.3437], ["S", "1b", "1/3", "2/3", 0.8303]], "relaxed_in": "r²SCAN", "starting_structure": "a calculated one from the Open Quantum Materials Database"}, "values": {"filled_shells": {"Cd 4d": {"electrons_per_atom": 9.9, "centre_eV": -7.61, "lower_mark_eV": -8.0, "upper_mark_eV": -6.7}, "O 2p": {"electrons_per_atom": 5.3, "centre_eV": -2.52, "lower_mark_eV": -5.4, "upper_mark_eV": -1.3}, "S 3p": {"electrons_per_atom": 5.2, "centre_eV": -2.21, "lower_mark_eV": -5.4, "upper_mark_eV": -0.6}}, "states_at_the_fermi_level_per_eV_per_atom": 0.01, "mean_states_per_eV_per_atom_in_ranges_from_the_fermi_level": {"−1.5 to 0 eV": 0.54, "−0.3 to 0 eV": 0.19, "0 to 0.3 eV": 0.005, "0 to 1.5 eV": 0.026}, "shares_at_the_fermi_level_percent": {"S 3p": 87, "Cd 4d": 7, "O 2p": 4, "the rest": 2}, "states_at_the_fermi_level_per_eV_per_atom_of_its_element": {"Cd 4d": 0.002, "O 2p": 0.002, "S 3p": 0.036}}, "ground_state": {"method": "r²SCAN", "program": "our DFT code", "energy_above_hull_meV_per_atom": 139, "magnetic_order": "none"}, "notes_on_the_results": {"notes": ["Averaged over about 0.1 eV, the curve that gives the ranges' means has 0.056 at its own Fermi level, so the figures at the Fermi level depend much on how the states are smeared and sampled.", "Within 1.5 eV of the Fermi level the density of states, per eV and atom and averaged over about 0.1 eV, is highest (1.35) at the lower end of that range. Within 1.5 eV of the Fermi level it is lowest (0.004) at +0.15 eV.", "The remaining notes are on the crystal's structure and ground state.", "Another structure of this formula, one from Alexandria in space group I-42d, lies 67 meV per atom below the crystal.", "The ground state's bands, in r²SCAN, touch or overlap only slightly, and that functional can close a real gap."]}, "run_times": {"this_property": ["Our DFT code, r²SCAN single point with density of states (4 atoms, 726 k-points, 4,400-point k-mesh for the density of states): 34 s on 4 vCPUs (AMD EPYC)."]}}